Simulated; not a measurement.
{"formula": "Hg2Ge2AsP3", "space_group": "C2", "property": "point defect", "of": {"defect": "Ge vacancy"}, "method": {"name": "HSE06 supercell at one k-point, with the atoms held where r²SCAN left them after a search in PBEsol, and corrected for its size", "program": "VASP 6.6.1, with our DFT code for the band gap and the permittivities, and pydefect 0.10.1 for the correction", "known_error": "This sort of defect wasn't checked systematically, but donors' levels deeper than 0.1 eV were 0.3 eV from measured ones on average, and anion vacancies' 0.5 eV; those tests had no host whose gap r²SCAN closes."}, "notes": ["Charges from +2 to −4 were calculated, in a supercell of 48 atoms whose images lie 10.7 Å apart. There, at one mean-value k-point, away from Γ, VASP relaxed 52 defect structures with PBEsol, and then, with r²SCAN, the best at each charge that the defect held. A relaxation stops, often at its first step in the second functional, once it is predicted to gain under 4 meV more in the first or 8 meV in the second, and that gain is counted. One that runs out of steps may have up to 50 meV left. The size correction (after Kumagai and Oba) uses a static permittivity of 19 to 21 by axis, from our DFT code's perturbation theory with r²SCAN. That functional gives this crystal a direct gap of only 0.09 eV, so the permittivity is a rough one, from a coarse k-mesh that avoids the points of high symmetry.", "At a charge of −2 or above, the vacancy's holes can bond the anions around it in many ways. So further starting structures brought those anions together, or moved one towards the empty site. The most promising new structures, if any, were also relaxed in r²SCAN, and count where it finds them clearly lower. A still lower one isn't ruled out.", "The remaining notes are on the crystal's structure and ground state.", "The ground state's two gaps alone don't show whether spin–orbit coupling has inverted the bands."], "caution": "Some of these results are doubtful; see the notes after them.", "values": {"host_band_gap_eV": 0.49, "stable_charges": [0], "transition_levels": []}, "structure": {"cell": {"a": 12.421, "b": 5.773, "c": 5.803, "beta": 117.37}, "sites": [["Hg", "4c", 0.1303, 0, 0.8684], ["Ge", "4c", 0.1263, 0.4854, 0.38], ["As", "2a", 0, 0.7164, 0], ["P", "2b", 0, 0.2701, 0.5], ["P", "4c", 0.2494, 0.2365, 0.282]], "relaxed_in": "r²SCAN", "starting_structure": "a calculated one from the Open Quantum Materials Database"}, "ground_state": {"method": "r²SCAN", "program": "our DFT code", "energy_above_hull_meV_per_atom": 22, "magnetic_order": "none"}, "notes_on_the_results": {"notes": ["VASP then ran HSE06 on two of the defect's structures and on the perfect cell, with the atoms held. Those are the states that were stable in r²SCAN or might become so, and the hybrid hasn't tested any other charge. The valence-band top is the perfect cell's highest level, moved by r²SCAN's step from its k-point to the true top, and the gap of 0.5 eV is HSE06's by our DFT code. Spin–orbit coupling is left out, and may narrow that gap by up to a few tenths of an eV.", "The defect is neutral at every Fermi level, with no level found in the gap. No positive state was found to be stable in the gap (though the crossing (+2/0) lies only 0.01 eV inside the valence band). No negative state was found to be stable in the gap.", "Counting from the valence-band top, the study from r²SCAN's energies, in the same gap, has no level in the gap.", "At a charge of 0, one As atom nearby moves 2.2 Å, into the empty site, and then has 3 P at 2.37 Å.", "At a charge of 0 it has in effect become As on Ge's site beside a vacancy of As. No barrier to that change was calculated, so a plain vacancy may persist, with other levels. Only the nearest neighbours are listed, so longer bonds may be left out.", "The remaining notes are on the crystal's structure and ground state.", "In r²SCAN, a gap as narrow as this crystal's is often half the real one, or less."]}, "run_times": {"this_property": ["Our DFT code, r²SCAN single point (8 atoms, 48 k-points): 9 s on 4 vCPUs (Intel Xeon Platinum 8488C).", "Our DFT code, HSE06 single point (8 atoms, 75 k-points): 58 s on 16 vCPUs (AMD EPYC).", "Our DFT code, HSE06 single point with band energies (8 atoms, 75 k-points, bands at 5 k-points): 1.8 min on 16 vCPUs (AMD EPYC).", "Our DFT code, r²SCAN single point with band energies (8 atoms, 5×5×5 k-mesh, bands at 4 k-points): 12 s on 4 vCPUs (AMD EPYC).", "Our DFT code, r²SCAN DFPT permittivity and Born charges with their ground state (8 atoms, 50 k-points): 1.9 min on 16 vCPUs (AMD EPYC).", "Our DFT code, r²SCAN DFPT Γ-point phonons with their ground state (8 atoms, 50 k-points): 11 min on 16 vCPUs (AMD EPYC).", "pydefect, finite-size charge corrections, 45 runs: 1 to 3 s each on 4 vCPUs (AMD EPYC), summing to 1.8 min.", "Its runs, timed or not, include those on the perfect crystal, and the semilocal search for the defect's structures."]}}